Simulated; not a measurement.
{"subject": "Diffusion of one Al adatom on V(110)", "series": ["Adatoms on V(110), in which the adatom changes", "Al adatoms on metals' bcc (110) faces, in which the substrate's metal changes"], "substrate": "The cell has V₆₄ and one adatom, in 10.25 × 10.25 Å at 109°, and is 21.7 Å high. It was cut from the bcc crystal (a = 2.959 Å in PBEsol), with close-packed rows along x, and its lowest 32 atoms are held. The clean slab was relaxed in each semilocal method, also from one random shake, which found nothing lower by over 0.02 eV. No other reconstruction was tried, whatever the real face does.", "method": {"PBEsol": "Plane-wave PAW in the DFT code, with a cutoff of 420 eV (the middle of a smooth one), 3 × 3 k-points centred on Γ, Gaussian smearing of 0.15 eV extrapolated to zero, and a dipole correction. Sites and saddles were run without spin, unless a test of each found a lower magnetic state. Each site and saddle is converged to 0.03 eV/Å on DFT's own forces, and each saddle's DFT curvature along its path is negative or nearly zero, unless a doubt says otherwise. Forces had an SCF tolerance of 1e-6 eV an atom, which is looser than the default. Each energy had the default, and the program's search for lower electronic states. In a magnetic slab that search keeps the order of the slab's moments.", "r²SCAN+rVV10": "Converged in the same way at its own lattice constant (+0.6%), with a cutoff of 450 eV. Its points began at PBEsol's, and it had no search of its own for other sites or paths.", "RPBE": "Converged in the same way at its own lattice constant (+2.1%), with a cutoff of 420 eV. Its points began at PBEsol's, and it had no search of its own for other sites or paths.", "search": "The learned potential PET-OMat-S v1.0.0 and then PET-MAD-S v1.6.0, corrected to this case's 13 PBEsol points, proposed the structures. From 6 unlike places it found 1 site and traced 2 paths between sites, and 5 exchanges with one surface atom, of which DFT followed the lowest if it came within about 0.6 eV of the hops. Every energy here is DFT's, but which sites a saddle joins, and the stability of each point in other directions, rest on that corrected potential. An exchange that DFT didn't follow can still end far below the adatom's lowest site.", "left_out": "The energies have no zero-point or thermal part, and no spin–orbit coupling. The cell is neutral, and the surface has no defects but those named."}, "known_errors": ["Against 87 measured barriers on flat faces, mostly of metals, r²SCAN+rVV10's median error is 26% (0.08 eV), more often too high than too low, which misses our mark of 20%. Between cases that share an adatom or a substrate and differ by over 0.1 eV, it has the right order in 169 of 186 pairs, with a mean error of 47% of the mean difference. The measurements have errors too, and those of different laboratories sometimes differ severalfold. On the 67 that all three have, the median errors are 25% in r²SCAN+rVV10, 26% in PBEsol and 19% in RPBE.", "Against 26 measured adsorption energies of metal atoms, nearly all on metals, r²SCAN+rVV10's median error is 26% (0.53 eV; always guessing the measured median gives 15%), and it binds too strongly in 21. That misses our mark of 10%.", "A harder search from other starts, begun on another potential, was made for 24 random cases of this sort. It changed none of 31 barriers by over 0.03 eV, and 2 more had a value in only one of the searches. Rearranged structures are only met by chance, and it met one over 0.1 eV below the usual search's lowest in 1 of those cases. In one its lowest site was 1.6 eV (20%) higher.", "In 15 random cases on flat metals, two more layers with a finer k-mesh and more vacuum changed barriers by a mean of 0.01 eV (2% of their mean size) and at most 0.03 eV, and adsorption energies by a mean of 0.04 eV (1% or less of their mean size) and at most 0.14 eV. In 1 case the larger cell gave no barrier. In one more the two cells' lowest sites were unlike structures, 2.8 eV apart.", "In 11 random cases on flat metals, a wider cell changed barriers by a mean of 0.01 eV (3% of their mean size) and at most 0.07 eV, and adsorption energies by a mean of 0.04 eV (1% of their mean size) and at most 0.11 eV. In one more the two cells' lowest sites were unlike structures, 1.1 eV apart."], "meanings": "An adsorption energy is from the clean slab and the free atom, and is negative where the atom binds. A barrier for hopping is the highest saddle on the lowest route that was found from the adatom's lowest site to a copy of it, less that site's energy. A structure counts as rearranged, and not as a site, if an atom of the slab has left its place, or if the adatom lies over 2 Å below where it would touch the slab from above (by covalent radii).", "doubts": ["Some of these results are doubtful; see the notes after them."], "energies_eV": {"barrier for hopping, in the easiest direction": {"PBEsol": 0.066, "r²SCAN+rVV10": 0.109, "RPBE": 0.088}, "adsorption energy": {"PBEsol": -3.801, "r²SCAN+rVV10": -3.704, "RPBE": -3.202}}, "agreement_between_methods": ["The barrier for hopping spans 0.043 eV among these 3 methods, or 49% of their mean size.", "The adsorption energy spans 0.599 eV among these 3 methods, or 17% of their mean size.", "They agree on the sign of each energy that more than one of them gives."], "rates_per_second": {"about": "At 25, 100, 250 and 400 °C, for crossing one copy of that saddle from the site that its barrier counts from, by transition-state theory with no tunnelling or recrossing. Every method takes PBEsol's prefactors, which treat the adatom alone, on a held slab, as a quantum harmonic oscillator. The prefactors haven't been checked against measurements, and an error of 0.1 eV in a barrier changes a rate 49-fold at 25 °C and 5.6-fold at 400 °C.", "hopping, in the easiest direction": {"prefactor": "2.7e12, 2.7e12, 2.7e12, 2.7e12 (from vibrations of 2.6, 4.8 and 7.9 THz at the site, and 4.4 and 8.2 THz across the saddle)", "note": "The barrier is under 3 kT from 25 °C in PBEsol, and from 100 °C in RPBE, and from 250 °C in r²SCAN+rVV10. The motion is then no longer by separate hops, and the rate is only a scale.", "PBEsol": "2.1e11, 3.5e11, 6.3e11, 8.8e11", "r²SCAN+rVV10": "3.9e10, 9.2e10, 2.4e11, 4.2e11", "RPBE": "8.9e10, 1.8e11, 3.9e11, 6.0e11", "fastest_over_slowest": "5.3, 3.8, 2.6, 2.1"}}, "routes_in_PBEsol": {"barrier for hopping, in the easiest direction": "Routes of this height span the whole plane. On the corrected potential one of them has 1 move, of 2.6 Å, and advances by (0.8, -2.4) Å."}, "sites_and_saddles_in_PBEsol": {"lowest site": {"place": "a long bridge (the lattice's own site)", "nearest_neighbours_A": "2 V at 2.51, 2 V at 2.81", "height_over_the_clean_slab's_outermost_atom_A": 1.94, "most_displaced_atom_of_the_slab": "V, by 0.08 Å", "adatom's_Bader_charge_e": 0.04, "adatom's_Hirshfeld_moment_muB": 0.0, "change_in_the_work_function_eV": -0.31, "atoms_around_the_adatom_A": "Al 0.00 0.00 0.00; V 0.88 1.26 -1.98; V -0.89 -1.25 -1.98; V 1.70 -1.20 -1.88; V -1.71 1.21 -1.88; V -0.01 0.00 -3.91; V 3.40 1.19 -1.89; V 0.01 -3.60 -1.89; V -0.03 3.61 -1.89; V -3.41 -1.18 -1.89"}, "saddle of the hop": {"energy_over_the_lowest_site_eV": 0.066, "place": "a short bridge", "nearest_neighbours_A": "2 V at 2.49, 2 V at 2.97", "height_over_the_clean_slab's_outermost_atom_A": 1.94, "most_displaced_atom_of_the_slab": "V, by 0.18 Å", "adatom's_Bader_charge_e": 0.02, "adatom's_Hirshfeld_moment_muB": 0.0, "change_in_the_work_function_eV": -0.32, "adatom's_rough_share_of_the_motion_along_the_path": 0.95, "atoms_around_the_adatom_A": "Al 0.00 0.00 0.00; V 1.41 -0.06 -2.05; V -1.41 0.06 -2.05; V -0.39 -2.31 -1.83; V 0.38 2.31 -1.83; V 2.16 -2.45 -1.89; V -2.16 2.46 -1.89; V 0.42 -1.22 -3.92; V -0.43 1.23 -3.92"}}, "clean_surface": {"work_function_eV": {"PBEsol": 4.88, "r²SCAN+rVV10": 4.93, "RPBE": 4.61}, "top_layer's_d_band_centre_from_the_Fermi_level_eV": {"PBEsol": {"V": 0.76}}, "largest_Hirshfeld_moment_of_an_atom_muB": {"PBEsol": 0.0, "r²SCAN+rVV10": 1.69, "RPBE": 0.61}}, "free_atom": {"moment_muB": {"PBEsol": 1.0, "r²SCAN+rVV10": 1.0, "RPBE": 1.0}}, "notes_on_the_results": {"doubts": ["The clean slab is magnetic in r²SCAN+rVV10 (up to 1.69 μB on an atom) and RPBE (up to 0.61 μB on an atom), but not in PBEsol. That magnetism may be an error of the functional, which its values then carry."]}, "run_times": ["r²SCAN+rVV10 relaxation of a bulk metal in the DFT code (1 atoms): 10 s on 8 vCPUs (AMD EPYC).", "r²SCAN+rVV10 relaxation of a clean slab (64 atoms): 3,314 s on 16 vCPUs (AMD EPYC).", "PBEsol relaxation of a bulk metal in the DFT code (1 atoms): 11 s on 8 vCPUs (AMD EPYC).", "PBEsol relaxation of a clean slab, 2 runs (64 atoms): 143 to 254 s each on 16 vCPUs (AMD EPYC).", "search for sites and paths on the learned potential PET-OMat-S v1.0.0 (65 atoms): 247 s on 8 vCPUs (AMD EPYC).", "PBEsol single points that steer the search in the DFT code, 3 runs (65 atoms): 10 to 15 s each on one H100.", "search for sites and paths on the learned potential PET-MAD-S v1.6.0, corrected to the DFT points so far, 3 runs (65 atoms): 120 to 522 s each on 8 vCPUs (AMD EPYC, Intel Xeon).", "PBEsol points that settle a minimum, and its search for lower states, in the DFT code (65 atoms): 46 s on one H100.", "PBEsol points that settle a saddle, and its search for lower states, in the DFT code (65 atoms): 40 s on one H100.", "PBEsol single point of a clean slab, with the search for lower states, in the DFT code (64 atoms): 211 s on 16 vCPUs (AMD EPYC).", "PBEsol states of a free atom in the DFT code (1 atoms): 65 s on 8 vCPUs (AMD EPYC).", "PBEsol single points for the adatom's vibrations in the DFT code, 2 runs (65 atoms): 16 to 19 s each on one H100.", "r²SCAN+rVV10 single point of a clean slab, with the search for lower states, in the DFT code (64 atoms): 367 s on 16 vCPUs (AMD EPYC).", "r²SCAN+rVV10 states of a free atom in the DFT code (1 atoms): 222 s on 8 vCPUs (AMD EPYC).", "r²SCAN+rVV10 points that settle a minimum, and its search for lower states, in the DFT code (65 atoms): 45 s on one H100.", "r²SCAN+rVV10 points that settle a saddle, and its search for lower states, in the DFT code (65 atoms): 77 s on one H100.", "RPBE relaxation of a bulk metal in the DFT code (1 atoms): 10 s on 8 vCPUs (AMD EPYC).", "RPBE relaxation of a clean slab, 2 runs (64 atoms): 353 to 383 s each on 16 vCPUs (AMD EPYC).", "RPBE single point of a clean slab, with the search for lower states, in the DFT code (64 atoms): 347 s on 16 vCPUs (AMD EPYC).", "RPBE states of a free atom in the DFT code (1 atoms): 41 s on 8 vCPUs (AMD EPYC).", "RPBE points that settle a minimum, and its search for lower states, in the DFT code (65 atoms): 85 s on one H100.", "RPBE points that settle a saddle, and its search for lower states, in the DFT code (65 atoms): 58 s on one H100."]}